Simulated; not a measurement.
{"material": "Cu(111) on PtSi(011) (MnP structure)", "family": "metal films on silicides and a germanide", "design": {"metal": "Cu(111)", "substrate": "PtSi(011)"}, "interface": "Cu(111) on PtSi(011) (MnP structure)", "metal_structure": "fcc", "model": "A clean film on a clean face, at 0 K. It is strained to a common cell with at least six of its atoms to a layer, and never to a smaller one or a multiple of that, even where the two lattices match, so it usually meets the face at many different sites. The work of adhesion is the work to part them, or twice the metal's surface energy if that is less. The contact angle follows from it by the Young–Dupré equation.", "method": "r²SCAN+rVV10 with PAW at 450 eV, in the DFT code. The learned potential PET-MAD searched for the face's reconstruction and the film's placing, and DFT relaxed the lowest that it found, with the ceramic's lower half held and the film's outer layers rigid. There is no dipole correction. Each material's crystal and surface energy, and an insulator's band edges, were calculated once beforehand, and aren't among this design's timed runs.", "check_against_measurements": {"summary": "No measurement of wetting was found for these crystals, so the values are unchecked. On insulating oxides and halides, the same method's changes were 0.73 J/m² off, against 0.84 for predicting none.", "properties": {}}, "work_of_adhesion_J_per_m2": 2.83, "work_to_part_J_per_m2": 2.83, "work_to_part_before_sides_relax_J_per_m2": 3.04, "work_to_part_by_PET_MAD_J_per_m2": 2.31, "given_back_as_sides_relax_J_per_m2": {"film": 0.13, "ceramic": 0.08}, "contact_angle_degrees": 58, "metal_surface_energy_J_per_m2": 1.85, "ceramic_surface_energy_mean_of_both_faces_J_per_m2": 1.5, "first_layer_above_highest_ceramic_atom_angstrom": 1.75, "first_layer_to_nearest_ceramic_atom": {"Cu–Si": {"least_angstrom": 2.2, "mean_angstrom": 2.52, "film_atoms": 14, "film_atoms_near_the_least": 10, "near_means_within_angstrom": 0.35}, "Cu–Pt": {"least_angstrom": 2.76, "mean_angstrom": 2.92, "film_atoms": 14, "film_atoms_near_the_least": 12, "near_means_within_angstrom": 0.35}}, "in_the_top_angstrom_of_a_cell_of_the_bare_face": "2 Si and 2 Pt", "area_angstrom2": 77.8, "film_principal_strains": [0.0319, -0.0197], "angle_as_laid_between_film_shortest_in_plane_bond_and_face_shortest_repeat_degrees": 22.4, "k_mesh": [3, 3, 1], "crystals": ["PtSi is indexed in Pnma, with a = 5.602 Å, b = 3.598 Å, c = 5.934 Å, as DFT relaxed it. It started from the Crystallography Open Database's entry 2106969, which PET-MAD relaxed first."], "structure_relaxed_by_PET_MAD": {"cell_angstrom": [[5.602, 6.94, 0.0], [-5.602, 6.94, 0.0], [0.0, 0.0, 26.885]], "elements": ["Si", "Si", "Si", "Si", "Pt", "Pt", "Pt", "Pt", "Pt", "Pt", "Pt", "Pt", "Si", "Si", "Si", "Si", "Si", "Si", "Si", "Si", "Pt", "Pt", "Pt", "Pt", "Pt", "Pt", "Pt", "Pt", "Si", "Si", "Si", "Si", "Si", "Si", "Si", "Si", "Pt", "Pt", "Pt", "Pt", "Pt", "Pt", "Pt", "Pt", "Si", "Si", "Si", "Si", "Cu", "Cu", "Cu", "Cu", "Cu", "Cu", "Cu", "Cu", "Cu", "Cu", "Cu", "Cu", "Cu", "Cu", "Cu", "Cu", "Cu", "Cu", "Cu", "Cu", "Cu", "Cu", "Cu", "Cu", "Cu", "Cu", "Cu", "Cu", "Cu", "Cu", "Cu", "Cu", "Cu", "Cu", "Cu", "Cu", "Cu", "Cu", "Cu", "Cu", "Cu", "Cu", "Cu", "Cu", "Cu", "Cu", "Cu", "Cu", "Cu", "Cu", "Cu", "Cu", "Cu", "Cu", "Cu", "Cu"], "positions_angstrom": [[1.821, 2.981, 5.501], [1.821, 9.921, 5.501], [0.982, 6.449, 5.5], [-4.62, 6.449, 5.5], [2.788, 5.042, 6.463], [-2.814, 5.042, 6.463], [0.016, 1.569, 6.464], [0.016, 8.509, 6.464], [0.04, 11.356, 6.581], [0.04, 4.416, 6.581], [-2.838, 7.888, 6.579], [2.764, 7.888, 6.579], [-1.79, 9.931, 7.358], [-1.79, 2.991, 7.358], [4.593, 6.46, 7.358], [-1.009, 6.46, 7.358], [1.74, 4.65, 8.529], [1.74, 11.59, 8.529], [-4.541, 8.12, 8.53], [1.061, 8.12, 8.53], [2.769, 6.689, 9.333], [-2.833, 6.689, 9.333], [0.032, 3.218, 9.333], [0.032, 10.158, 9.333], [-0.029, 13.063, 9.631], [-0.042, 6.11, 9.619], [-2.767, 9.59, 9.628], [2.836, 9.595, 9.636], [-1.761, 11.64, 10.488], [-1.786, 4.706, 10.517], [-1.019, 8.172, 10.47], [4.574, 8.171, 10.504], [1.826, 6.42, 11.592], [-3.803, 6.428, 11.634], [0.98, 2.931, 11.619], [1.024, 9.926, 11.608], [-2.782, 8.512, 12.437], [2.83, 8.524, 12.449], [-0.002, 5.03, 12.431], [-0.028, 11.972, 12.472], [0.065, 7.844, 12.597], [-0.007, 0.887, 12.67], [2.792, 4.353, 12.628], [-2.809, 4.424, 12.707], [3.667, 6.454, 13.435], [-1.784, 6.523, 13.415], [-0.919, 9.895, 13.391], [-0.938, 3.005, 13.434], [-0.368, 15.655, 15.304], [-0.027, 18.144, 15.226], [-2.15, 19.529, 15.414], [1.599, 14.194, 15.01], [2.345, 19.166, 15.191], [0.286, 20.577, 15.104], [-1.661, 22.114, 15.161], [1.994, 16.701, 15.053], [2.709, 21.607, 15.197], [0.691, 23.057, 15.139], [4.33, 17.724, 15.41], [-2.495, 17.095, 15.209], [1.131, 25.528, 15.06], [4.885, 20.168, 15.342], [0.118, 14.32, 17.321], [0.513, 16.789, 17.282], [-1.515, 18.218, 17.324], [-3.576, 19.732, 17.294], [2.832, 17.754, 17.298], [0.871, 19.275, 17.247], [-1.121, 20.736, 17.28], [2.47, 15.272, 17.198], [3.285, 20.228, 17.272], [1.271, 21.721, 17.232], [-0.728, 23.196, 17.297], [3.672, 22.696, 17.278], [1.67, 24.192, 17.221], [5.312, 18.763, 17.336], [0.628, 12.908, 19.329], [1.028, 15.387, 19.329], [-0.973, 16.874, 19.329], [-2.974, 18.361, 19.329], [3.429, 16.378, 19.329], [1.428, 17.865, 19.329], [-0.573, 19.352, 19.329], [-2.574, 20.84, 19.329], [3.829, 18.857, 19.329], [1.828, 20.344, 19.329], [-0.172, 21.831, 19.329], [4.229, 21.335, 19.329], [2.228, 22.822, 19.329], [0.228, 24.31, 19.329], [-0.439, 15.552, 21.385], [-0.039, 18.03, 21.385], [-2.04, 19.518, 21.385], [1.562, 14.065, 21.385], [2.362, 19.022, 21.385], [0.361, 20.509, 21.385], [-1.64, 21.996, 21.385], [1.962, 16.543, 21.385], [2.762, 21.5, 21.385], [0.761, 22.988, 21.385], [4.363, 17.535, 21.385], [-2.44, 17.039, 21.385], [1.161, 25.466, 21.385], [4.763, 20.013, 21.385]]}, "structure_relaxed_by_DFT": {"cell_angstrom": [[5.602, 6.94, 0.0], [-5.602, 6.94, 0.0], [0.0, 0.0, 26.885]], "elements": ["Si", "Si", "Si", "Si", "Pt", "Pt", "Pt", "Pt", "Pt", "Pt", "Pt", "Pt", "Si", "Si", "Si", "Si", "Si", "Si", "Si", "Si", "Pt", "Pt", "Pt", "Pt", "Pt", "Pt", "Pt", "Pt", "Si", "Si", "Si", "Si", "Si", "Si", "Si", "Si", "Pt", "Pt", "Pt", "Pt", "Pt", "Pt", "Pt", "Pt", "Si", "Si", "Si", "Si", "Cu", "Cu", "Cu", "Cu", "Cu", "Cu", "Cu", "Cu", "Cu", "Cu", "Cu", "Cu", "Cu", "Cu", "Cu", "Cu", "Cu", "Cu", "Cu", "Cu", "Cu", "Cu", "Cu", "Cu", "Cu", "Cu", "Cu", "Cu", "Cu", "Cu", "Cu", "Cu", "Cu", "Cu", "Cu", "Cu", "Cu", "Cu", "Cu", "Cu", "Cu", "Cu", "Cu", "Cu", "Cu", "Cu", "Cu", "Cu", "Cu", "Cu", "Cu", "Cu", "Cu", "Cu", "Cu", "Cu"], "positions_angstrom": [[1.821, 2.981, 5.501], [1.821, 9.921, 5.501], [0.982, 6.449, 5.5], [-4.62, 6.449, 5.5], [2.788, 5.042, 6.463], [-2.814, 5.042, 6.463], [0.016, 1.569, 6.464], [0.016, 8.509, 6.464], [0.04, 11.356, 6.581], [0.04, 4.416, 6.581], [-2.838, 7.888, 6.579], [2.764, 7.888, 6.579], [-1.79, 9.931, 7.358], [-1.79, 2.991, 7.358], [4.593, 6.46, 7.358], [-1.009, 6.46, 7.358], [1.74, 4.65, 8.529], [1.74, 11.59, 8.529], [-4.541, 8.12, 8.53], [1.061, 8.12, 8.53], [2.769, 6.689, 9.333], [-2.833, 6.689, 9.333], [0.032, 3.218, 9.333], [0.032, 10.158, 9.333], [-0.034, 13.069, 9.619], [-0.046, 6.116, 9.606], [-2.764, 9.596, 9.618], [2.842, 9.601, 9.624], [-1.748, 11.636, 10.481], [-1.769, 4.701, 10.509], [-1.039, 8.167, 10.465], [4.556, 8.165, 10.496], [1.82, 6.435, 11.578], [-3.807, 6.436, 11.626], [0.977, 2.946, 11.605], [1.026, 9.945, 11.6], [-2.792, 8.514, 12.428], [2.829, 8.525, 12.433], [-0.002, 5.034, 12.42], [-0.034, 11.977, 12.452], [0.072, 7.87, 12.562], [-0.005, 0.907, 12.641], [2.77, 4.375, 12.593], [-2.813, 4.434, 12.672], [3.668, 6.461, 13.421], [-1.774, 6.534, 13.406], [-0.943, 9.904, 13.377], [-0.944, 3.02, 13.425], [-0.362, 15.674, 15.281], [-0.018, 18.151, 15.198], [-2.147, 19.542, 15.389], [1.597, 14.203, 14.992], [2.343, 19.179, 15.16], [0.267, 20.582, 15.072], [-1.667, 22.127, 15.137], [1.999, 16.712, 15.019], [2.692, 21.614, 15.162], [0.693, 23.068, 15.099], [4.34, 17.726, 15.385], [-2.507, 17.099, 15.175], [1.131, 25.546, 15.01], [4.889, 20.181, 15.304], [0.13, 14.322, 17.275], [0.52, 16.792, 17.248], [-1.515, 18.217, 17.282], [-3.583, 19.726, 17.252], [2.835, 17.753, 17.252], [0.875, 19.278, 17.208], [-1.116, 20.732, 17.245], [2.475, 15.277, 17.167], [3.294, 20.227, 17.227], [1.272, 21.721, 17.189], [-0.726, 23.193, 17.262], [3.676, 22.696, 17.238], [1.667, 24.19, 17.181], [5.313, 18.767, 17.293], [0.624, 12.913, 19.28], [1.024, 15.392, 19.28], [-0.976, 16.879, 19.28], [-2.977, 18.366, 19.28], [3.425, 16.383, 19.28], [1.425, 17.87, 19.28], [-0.576, 19.358, 19.28], [-2.577, 20.845, 19.28], [3.826, 18.862, 19.28], [1.825, 20.349, 19.28], [-0.176, 21.836, 19.28], [4.226, 21.34, 19.28], [2.225, 22.828, 19.28], [0.224, 24.315, 19.28], [-0.443, 15.557, 21.336], [-0.043, 18.036, 21.336], [-2.043, 19.523, 21.336], [1.558, 14.07, 21.336], [2.358, 19.027, 21.336], [0.358, 20.514, 21.336], [-1.643, 22.001, 21.336], [1.958, 16.549, 21.336], [2.758, 21.506, 21.336], [0.758, 22.993, 21.336], [4.359, 17.54, 21.336], [-2.444, 17.044, 21.336], [1.158, 25.471, 21.336], [4.759, 20.018, 21.336]]}, "run_times": ["search of a film's placings with PET-MAD (104 atoms): 69 s on 16 vCPUs (AMD EPYC).", "r²SCAN+rVV10 relaxation of a slab, 5 runs (48 to 104 atoms): 50 to 230 s each on 16 vCPUs (AMD EPYC, Intel Xeon)."]}